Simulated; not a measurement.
{"formula": "BaMgSi", "space_group": "Pnma", "property": "surface energy and band edges", "of": {"face": "(1 0 0)", "termination": "Ba, with Mg at 1.06 Å beneath it as cut"}, "method": {"name": "r²SCAN on a slab, with HSE06 for the band edges that are marked so", "program": "dft", "known_error": "In our tests on ten faces, ionisation energies were on average 0.4 eV off in HSE06 and 0.8 in r²SCAN, and up to 1.1 and 1.7 too low (MgO), and seven faces' affinities 0.3 and 0.4 eV off on average, and up to 0.9 and 1.2; the surface energy is untested."}, "notes": ["The slab is bare and stoichiometric. A learned potential (PET-OMat) chose its cut and starting positions, from which r²SCAN relaxed it, with its middle held. A reconstruction may have been missed."], "caution": "Some of these results are doubtful; see the notes after them.", "structure": {"cell": {"a": 8.227, "b": 4.787, "c": 8.505}, "sites": [["Ba", "4c", 0.0125, 0.25, 0.18], ["Mg", "4c", 0.1411, 0.25, 0.5672], ["Si", "4c", 0.2989, 0.25, 0.8928]], "relaxed_in": "r²SCAN", "starting_structure": "a calculated one from the Open Quantum Materials Database", "slab": {"atoms": 36, "thickness_A": 24.7, "surface_cell": {"a": 4.79, "b": 8.5, "gamma": 90.0}}}, "values": {"surface_energy_J_per_m2": 0.68, "ionisation_energy_eV": 1.7, "electron_affinity_eV": 1.42, "ionisation_energy_hse06_eV": 1.74, "electron_affinity_hse06_eV": 1.39, "gap_at_face_eV": 0.28, "tensile_surface_stress_averaged_over_directions_N_per_m": 1.1, "outer_atoms_move_out_from_slab_middle_A": {"Ba": -0.13}}, "ground_state": {"method": "r²SCAN", "program": "dft", "energy_above_hull_meV_per_atom": 53, "magnetic_order": "none"}, "notes_on_the_results": {"notes": ["Those differ slightly, which adds to the error of any difference between the runs, and can by itself fail a check.", "The ionisation energy lies outside the usual range, so it may be wrong.", "The cut breaks 9.8 Ba–Si (3.56 Å) and 4.9 Mg–Si (2.84 Å) bonds per nm², besides 14.7 Ba–Mg (3.46 to 3.71 Å) and 4.9 Ba–Ba (3.89 Å) contacts, for the two new faces together.", "The remaining notes are on the crystal's structure and ground state.", "The crystal lies 53 meV per atom above another structure of this formula, a measured one (COD 9008329) in space group P4/nmm.", "In r²SCAN, a gap as narrow as this crystal's is often half the real one, or less."]}, "run_times": {"this_property": ["The learned potential PET-OMat, first guess at the structure, which DFT may not use (12 atoms): 6 s on 4 vCPUs (AMD EPYC).", "The learned potential PET-OMat, screening and relaxations of candidate slabs, 3 runs (at most 128 atoms): from 27 s (1 face) to 4.0 min (14 faces) on 16 vCPUs, summing to 5.2 min.", "r²SCAN relaxation in a fixed cell, 8 runs (cell with vacuum): from 13 s (24 atoms, 10 k-points, 5 steps) to 44 s (36 atoms, 15 k-points, 6 steps) on 16 vCPUs, summing to 3.8 min.", "r²SCAN single point, 7 runs (cell with vacuum): from 9 s (24 atoms, 24 k-points) to 31 s (36 atoms, 24 k-points) on 16 vCPUs, summing to 2.4 min.", "r²SCAN single point, 7 runs: from 14 s (12 atoms, 108 k-points) to 44 s (24 atoms, 24 k-points, cell with vacuum) on 4 vCPUs (AMD EPYC), summing to 2.6 min.", "r²SCAN single point with band energies, 4 runs (36 atoms, cell with vacuum): from 32 s (18 k-points, bands at 18 k-points) to 67 s (24 k-points, bands at 22 k-points) on 16 vCPUs, summing to 3.5 min.", "r²SCAN single point with band energies (12 atoms, 54 k-points, bands at 1 k-point): 9 s on 4 vCPUs (AMD EPYC).", "HSE06 single point with band energies (12 atoms, 54 k-points, bands at 5 k-points): 18 s on 16 vCPUs (AMD EPYC).", "HSE06 single point with band energies, 2 runs (12 atoms, 54 k-points, bands at 4 k-points): 22 to 28 s each on 16 vCPUs (AMD EPYC).", "HSE06 single point, 4 runs (24 atoms, 8 k-points, cell with vacuum): 36 to 48 s each on 16 vCPUs (AMD EPYC), summing to 2.9 min.", "r²SCAN single point (24 atoms, 8 k-points, cell with vacuum): 35 s on 4 vCPUs (AMD EPYC).", "Together these used 5.3 vCPU-hours.", "These runs were for 4 cuts of its faces together."]}}